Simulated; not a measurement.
{"reaction": "TaCl4(NC4H8) → TaCl4 + NC4H8", "what": "Loss of NC4H8 from tetrachloro(pyrrolidino)tantalum as a radical, in the gas", "ligands": {"NC4H8": "pyrrolidino"}, "about": "Each species is calculated as one uncharged molecule in vacuum, in its lowest form found, whatever its form in a real solid, liquid or vapour. Molecules are chosen to fill series, and some have never been made.", "series": ["Loss of X from TaCl4X as a radical, in the gas"], "method": {"program": "The DFT code, in Gaussian basis sets, with all electrons and scalar relativity (X2C).", "structures": "Shapes, conformers and spins were searched with the learned potential OrbMol-v2. The lowest few of each spin were then relaxed in PBE0-D3(BJ), which also gave the harmonic vibrations. That used x2c-TZVPPall on C and H, and the energies' basis on other atoms.", "energies": "Single points on those structures, each with a search for lower electronic states, in x2c-TZVPPall (quadruple zeta from K on) with added diffuse functions, and with no counterpoise correction. Open shells are unrestricted, and so is a singlet where that lowers it. Each species has the spin that is lowest in ωB97M-V, which is the main method. ωB97M(2) is a double hybrid. Its second-order term can fail badly for a partly filled d shell, above all in the first row.", "CCSD(T)": "On restricted Hartree–Fock orbitals, in x2c-TZVPPall, plus MP2's change on going to x2c-QZVPPall with added diffuse functions. Hf to Hg instead have cc-pwCVTZ-PP and cc-pwCVQZ-PP, with core potentials. The valence is correlated, with any shells just under it, and the rest is frozen. It isn't extrapolated to a complete basis.", "thermal_terms": "An ideal gas at 1 bar, of rigid rotors with PBE0-D3(BJ)'s unscaled harmonic vibrations. The entropy of modes under about 100 cm⁻¹ is damped by Grimme's formula. Only one conformer counts, so entropies and free energies of floppy molecules are rough. All the methods share these terms, and the spin–orbit shift.", "charges_and_bond_orders": "Intrinsic charges and spin populations come from the DFT code's own form of intrinsic atomic orbitals, and bond orders are Wiberg–Mayer indices in similar orbitals.", "spin_orbit_coupling": "Its shift is that of self-consistent two-component PBE0, in a triple-zeta basis with spin–orbit core potentials on heavy atoms. A light degenerate radical has its first-order lowering instead, and a free F, Cl or Br atom has its hydride's shift plus that lowering (an atom's from the DFT code's built-in PBE atom)."}, "check_against_measurements": "This reaction counts as unchecked, as the check had too few cases like it. On 30 measured transition metals' bond enthalpies (nearly all to F, Cl or methyl, and none of them to Zr or Hf), ωB97M-V is off by a mean of 18 kJ/mol (4.8%), and passes the marks that were set beforehand.", "check_of_the_search": "Of 139 random reactions that were searched again, with 2.5 times the effort and other random starts, 0 of 263 species and 2 of 32 saddles came out over 4 kJ/mol lower. The largest fall in a barrier was 41 kJ/mol (13%). The reaction enthalpies moved by a mean of 0.1 kJ/mol (0.04%). That leaves out 1 whose repeat hadn't ended.", "products_less_reactants": {"enthalpy_at_298_K_kJ_per_mol": {"ωB97M-V": 304.1, "PBE0-D3(BJ)": 304.0, "r²SCAN-D4": 301.3, "ωB97M(2)": 329.7, "CCSD(T)": 326.6}, "agreement": "The 5 values agree on its sign. They span 28 kJ/mol, or 9% of ωB97M-V's.", "its_parts_kJ_per_mol": {"ωB97M-V electronic energy": 318.5, "spin–orbit shift": -2.6, "PBE0-D3(BJ) zero-point energy": -12.4, "heating to 298 K": 0.6}, "PBE0-D3(BJ)_entropy_at_298_K_J_per_mol_K": 195, "ωB97M-V_Gibbs_energy_at_1_bar_kJ_per_mol": {"298 K": 246, "500 K": 205, "700 K": 165}, "D3(BJ)_dispersion's_part_of_PBE0's_value_kJ_per_mol": 23.3}, "the_broken_bond_in_PBE0-D3(BJ)": {"ligand": "NC4H8", "distances_Å": {"Ta–N": 1.9}, "bond_order": 1.26, "relaxed_force_constant_N_per_m": 419, "ligand's_intrinsic_charge_e": -0.02, "ligand's_Bader_charge_e": -0.29, "electronic_energy_to_part_the_unrelaxed_fragments_kJ_per_mol": 424, "their_relaxation_afterwards_kJ_per_mol": {"the rest": -96, "the ligand": -11}}, "ceilings_on_the_rate": {"method": "A rough ceiling, as no path was searched: the equilibrium constant, times the rate at which the two products would rejoin if every collision of hard spheres 5 Å across did so, and at most kT/h. A barrier to rejoining, a change of spin or the need to line up makes the real rate lower, perhaps by powers of ten. It's the forward rate alone, in the high-pressure limit, so a small molecule at a reactor's pressure can be far slower, and a surface far faster. The rates aren't checked against measurements, and an error of 10 kJ/mol changes one 8-fold at 300 °C. The methods share their entropies, whose error can be tenfold too, and isn't in the spread.", "200 °C": {"log10_of_the_rate_per_s": {"ωB97M-V": -13.5, "PBE0-D3(BJ)": -13.5, "r²SCAN-D4": -13.2, "ωB97M(2)": -16.4, "CCSD(T)": -16.0}, "spread_across_methods_in_powers_of_ten": 3.1, "in_ωB97M-V": {"set_by": "the products' parting", "ΔH_kJ_per_mol": 302, "log10_of_the_prefactor_of_exp(−ΔH/RT)_per_s": 19.8}}, "300 °C": {"log10_of_the_rate_per_s": {"ωB97M-V": -7.7, "PBE0-D3(BJ)": -7.7, "r²SCAN-D4": -7.4, "ωB97M(2)": -10.0, "CCSD(T)": -9.7}, "spread_across_methods_in_powers_of_ten": 2.6, "in_ωB97M-V": {"set_by": "the products' parting", "ΔH_kJ_per_mol": 301, "log10_of_the_prefactor_of_exp(−ΔH/RT)_per_s": 19.7}}, "400 °C": {"log10_of_the_rate_per_s": {"ωB97M-V": -3.6, "PBE0-D3(BJ)": -3.6, "r²SCAN-D4": -3.4, "ωB97M(2)": -5.6, "CCSD(T)": -5.3}, "spread_across_methods_in_powers_of_ten": 2.2, "in_ωB97M-V": {"set_by": "the products' parting", "ΔH_kJ_per_mol": 300, "log10_of_the_prefactor_of_exp(−ΔH/RT)_per_s": 19.7}}}, "species": [{"species": "TaCl4(NC4H8)", "name": "tetrachloro(pyrrolidino)tantalum", "formula": "C4H8Cl4NTa", "spin": "singlet", "starts_relaxed": {"by the learned potential": 24, "by DFT, until clearly higher": 3}, "in_PBE0-D3(BJ)": {"bonds_to_the_centre": [{"ligand": "Cl", "count": 2, "distances_Å": {"Ta–Cl": 2.336}, "bond_order": 0.88, "relaxed_force_constant_N_per_m": 203, "ligand's_intrinsic_charge_e": -0.35}, {"ligand": "Cl", "count": 2, "distances_Å": {"Ta–Cl": 2.303}, "bond_order": 0.96, "relaxed_force_constant_N_per_m": 220, "ligand's_intrinsic_charge_e": -0.32}, {"ligand": "NC4H8", "count": 1, "distances_Å": {"Ta–N": 1.9}, "bond_order": 1.26, "relaxed_force_constant_N_per_m": 419, "ligand's_intrinsic_charge_e": -0.02}], "angles_degrees": {"Cl–Ta–Cl": [88, 90, 136, 174], "Cl–Ta–N": [93, 112]}, "centre's_charge_e": {"intrinsic": 1.36, "Bader": 2.61}, "dipole_moment_D": 5.03, "highest_filled_level_eV": -7.79, "orbital_gap_eV": 4.95, "zero_point_energy_kJ_per_mol": 327.7, "entropy_at_298_K_J_per_mol_K": 487, "strongest_harmonic_infrared_bands_[cm⁻¹,km/mol]": [[354, 170], [389, 147], [1025, 81], [1085, 131], [1213, 31]], "atoms_Å": "Ta 0.000 0.000 0.000; Cl 1.949 1.073 -0.711; Cl -0.784 0.015 -2.166; Cl -2.072 -0.856 0.657; Cl -0.044 1.439 1.798; C 2.364 -3.160 1.463; C 1.618 -3.873 0.345; C 0.413 -2.971 0.124; N 0.915 -1.614 0.410; C 2.233 -1.697 1.067; H 3.407 -3.462 1.555; H 1.872 -3.337 2.422; H 2.232 -3.911 -0.557; H 1.321 -4.890 0.598; H -0.396 -3.198 0.825; H 0.004 -3.031 -0.885; H 2.292 -1.010 1.911; H 3.001 -1.403 0.344"}}, {"species": "TaCl4", "name": "tantalum tetrachloride", "formula": "Cl4Ta", "spin": "doublet", "⟨S²⟩_in_ωB97M-V": 0.752, "starts_relaxed": {"by the learned potential": 16, "by DFT, until clearly higher": 5}, "in_PBE0-D3(BJ)": {"bonds_to_the_centre": [{"ligand": "Cl", "count": 4, "distances_Å": {"Ta–Cl": 2.266}, "bond_order": 1.06, "relaxed_force_constant_N_per_m": 278, "ligand's_intrinsic_charge_e": -0.29}], "angles_degrees": {"Cl–Ta–Cl": [103, 124]}, "centre's_charge_e": {"intrinsic": 1.15, "Bader": 2.23}, "centre's_intrinsic_spin_population": 0.91, "dipole_moment_D": 0.0, "highest_filled_level_eV": -5.84, "orbital_gap_eV": 2.72, "zero_point_energy_kJ_per_mol": 12.6, "entropy_at_298_K_J_per_mol_K": 382, "strongest_harmonic_infrared_bands_[cm⁻¹,km/mol]": [[107, 7], [392, 58], [406, 204]], "atoms_Å": "Ta 0.000 0.000 0.000; Cl 0.661 -1.938 -0.971; Cl 1.082 1.975 -0.246; Cl 0.254 -0.437 2.209; Cl -1.998 0.399 -0.992"}}, {"species": "NC4H8", "name": "the neutral radical of the pyrrolidino ligand", "formula": "C4H8N", "smiles": "C1CC[N]C1", "spin": "doublet", "⟨S²⟩_in_ωB97M-V": 0.754}], "run_times": ["search over shapes, conformers and spins, with the learned potential OrbMol-v2, 3 runs (5 to 18 atoms): 18 to 152 s each on 4 vCPUs (AMD EPYC).", "PBE0-D3(BJ) relaxations and vibrations, in the DFT code (18 atoms): 878 s on 8 vCPUs (AMD EPYC).", "single points in four functionals, with PBE0's charges and bond orders, in the DFT code (18 atoms): 203 s on 8 vCPUs (AMD EPYC).", "PBE0-D3(BJ) relaxations and vibrations, in the DFT code, 2 runs (5 to 13 atoms): 39 to 1,761 s each on 4 vCPUs (AMD EPYC).", "single points in four functionals, with PBE0's charges and bond orders, in the DFT code, 2 runs (5 to 13 atoms): 62 to 140 s each on 4 vCPUs (AMD EPYC).", "PBE0 single points without and with spin–orbit coupling, in the DFT code (18 atoms): 42 s on 8 vCPUs (AMD EPYC).", "CCSD(T) in a triple-zeta basis, and MP2 in a quadruple-zeta one, in the DFT code (18 atoms): 30 s on one H100.", "PBE0 single points without and with spin–orbit coupling, in the DFT code, 2 runs (5 to 13 atoms): 30 to 47 s each on 4 vCPUs (AMD EPYC).", "CCSD(T) in a triple-zeta basis, and MP2 in a quadruple-zeta one, in the DFT code, 2 runs (5 to 13 atoms): 80 to 214 s each on 16 vCPUs (AMD EPYC).", "PBE0-D3(BJ) single points of the two unrelaxed fragments, in the DFT code (5 atoms): 19 s on 8 vCPUs (AMD EPYC)."]}